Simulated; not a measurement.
{"formula": "Mn4Al13Si4", "space_group": "F-43m", "property": "Raman spectrum", "method": {"name": "harmonic modes at Γ, from force constants by displacements in r²SCAN", "program": "The DFT code, with our own scripts for the modes and their symmetries", "known_error": "In our tests on 8 metals, half of 23 measured Raman lines were met within 2.1%, but three were 13 to 15% off."}, "notes": ["Only a few kinds of bond are examined in naming a mode's motion, so it may also stretch others.", "The lines' areas aren't calculated.", "The magnetic order has less symmetry than the atoms, and the modes are averaged over its domains, so any splitting that it causes is left out.", "Scattering by magnons is left out.", "The k-points can move a metal's low modes far: in our tests a denser mesh raised one by half in one metal, and made a large imaginary one real in another.", "The remaining notes are on the crystal's structure and ground state.", "r²SCAN can give a metal moments that are too large, or that the real one lacks, and can choose the wrong order."], "caution": "Some of these results are doubtful; see the notes after them.", "values": {"lines_allowed_by_symmetry": 18, "strongest_line_cm-1": null, "strongest_line_percent_of_area": null, "strongest_line_efficiency_1e-9_per_cm_per_sr": null, "total_efficiency_1e-9_per_cm_per_sr": null, "lines": [{"frequency_cm-1": 136, "symmetry": "E", "kinetic_energy_and_motion": "Al 85%"}, {"frequency_cm-1": 159, "symmetry": "T2", "kinetic_energy_and_motion": "Al 63%, Mn 21%, Si 16%"}, {"frequency_cm-1": 181, "symmetry": "T2", "kinetic_energy_and_motion": "Al 97%"}, {"frequency_cm-1": 198, "symmetry": "E", "kinetic_energy_and_motion": "Al 91%"}, {"frequency_cm-1": 213, "symmetry": "T2", "kinetic_energy_and_motion": "Al 62%, Mn 21%, Si 17%"}, {"frequency_cm-1": 230, "symmetry": "T2", "kinetic_energy_and_motion": "Al 74%, Mn 24%"}, {"frequency_cm-1": 245, "symmetry": "T2", "kinetic_energy_and_motion": "Al 97%"}, {"frequency_cm-1": 246, "symmetry": "E", "kinetic_energy_and_motion": "Mn 72%, Al 16%"}, {"frequency_cm-1": 262, "symmetry": "A1", "kinetic_energy_and_motion": "Al 95%"}, {"frequency_cm-1": 282, "symmetry": "A1", "kinetic_energy_and_motion": "Mn 50%, Al 42%"}, {"frequency_cm-1": 292, "symmetry": "T2", "kinetic_energy_and_motion": "Al 89%"}, {"frequency_cm-1": 295, "symmetry": "A1", "kinetic_energy_and_motion": "Al 61%, Mn 34%"}, {"frequency_cm-1": 303, "symmetry": "T2", "kinetic_energy_and_motion": "Mn 51%, Al 40%"}, {"frequency_cm-1": 327, "symmetry": "T2", "kinetic_energy_and_motion": "Si 64%, Al 18%, Mn 17%; stretches Al–Si"}, {"frequency_cm-1": 343, "symmetry": "E", "kinetic_energy_and_motion": "Si 68%, Mn 23%; stretches Al–Si"}, {"frequency_cm-1": 410, "symmetry": "T2", "kinetic_energy_and_motion": "Al 82%, Mn 18%"}, {"frequency_cm-1": 438, "symmetry": "A1", "kinetic_energy_and_motion": "Si 88%; stretches Mn–Si"}, {"frequency_cm-1": 484, "symmetry": "T2", "kinetic_energy_and_motion": "Si 67%, Al 28%; stretches Al–Si and Mn–Si"}], "optical_modes_by_where_symmetry_allows_them": {"Raman": "4A1 + 4E", "Raman and infrared": "10T2", "neither Raman nor infrared": "6T1"}}, "structure": {"cell": {"a": 10.761}, "sites": [["Mn", "16e", 0.343, 0.343, 0.343], ["Al", "4a", 0, 0, 0], ["Al", "24f", 0.3058, 0, 0], ["Al", "24g", 0.5605, 0.25, 0.25], ["Si", "16e", 0.1289, 0.1289, 0.1289]], "relaxed_in": "r²SCAN", "starting_structure": "a guess, made by putting other elements into another crystal's structure, and relaxing or resizing it with learned potentials"}, "ground_state": {"method": "r²SCAN", "program": "dft", "energy_above_hull_meV_per_atom": 48, "magnetic_order": "ferrimagnetic", "kind_of_order_is_decided_in_this_method": false}, "notes_on_the_results": {"notes": ["In r²SCAN the crystal has no gap, so any laser would be in resonance.", "A separate calculation of its harmonic spectrum, by frozen waves, found no imaginary mode at its own wavevectors.", "The remaining notes are on the crystal's structure and ground state.", "The magnetic order is undecided, since the lowest states are too close to rank with confidence.", "In its magnetic order, a distortion strains the crystal by up to 0.3% and shifts atoms by up to 0.03 Å, which is averaged out in the structure that is given."]}, "run_times": {"this_property": ["r²SCAN finite-difference Γ-point phonons with their ground state (21 atoms, 7×7×7 k-mesh, spin-polarised): 43 min on 16 vCPUs (AMD EPYC)."]}}